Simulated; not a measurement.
{"formula": "KAu(IO3)4", "space_group": "C2", "property": "point defect", "of": {"defect": "K on Au's site"}, "method": {"name": "HSE06 supercell at one k-point, with the atoms held where r²SCAN left them after a search in PBEsol, and corrected for its size", "program": "VASP 6.6.1, with our DFT code for the band gap and the permittivities, and pydefect 0.10.1 for the correction", "known_error": "This sort of defect wasn't checked systematically, but donors' levels deeper than 0.1 eV were 0.3 eV from measured ones on average, and anion vacancies' 0.5 eV; it binds localised holes less deeply than our study in r²SCAN, by up to 2 eV in the widest gaps."}, "notes": ["Charges from +2 to −2 were calculated, in a supercell of 72 atoms whose images lie 10.0 Å apart. There, at one mean-value k-point, away from Γ, VASP relaxed 16 defect structures with PBEsol, and then, with r²SCAN, the best at each charge that the defect held. A relaxation stops, often at its first step in the second functional, once it is predicted to gain under 4 meV more in the first or 8 meV in the second, and that gain is counted. One that runs out of steps may have up to 50 meV left. The size correction (after Kumagai and Oba) uses a static permittivity of 6.8 to 11.2 by axis.", "The remaining notes are on the crystal's structure and ground state.", "In our tests on compounds of Rh, Ir, Pd, Pt or Au with oxygen or a halogen, the gap in r²SCAN was typically 30 to 50% narrower than HSE06's, which may itself be too wide."], "caution": "Some of these results are doubtful; see the notes after them.", "values": {"stable_charges": null, "transition_levels": null}, "structure": {"cell": {"a": 13.477, "b": 5.485, "c": 8.373, "beta": 108.96}, "sites": [["K", "2a", 0, -0.008, 0], ["Au", "2b", 0, 0.8187, 0.5], ["I", "4c", 0.1533, 0.506, 0.3423], ["I", "4c", 0.1786, 0.5553, 0.8341], ["O", "4c", 0.0263, 0.4297, 0.1983], ["O", "4c", 0.1029, 0.8366, 0.7308], ["O", "4c", 0.1177, 0.82, 0.4043], ["O", "4c", 0.15, 0.3466, 0.5291], ["O", "4c", 0.1984, 0.1473, 0.1888], ["O", "4c", 0.1962, 0.6819, 0.0409]], "relaxed_in": "r²SCAN", "starting_structure": "a calculated one from the Materials Project"}, "ground_state": {"method": "r²SCAN", "program": "our DFT code", "energy_above_hull_meV_per_atom": 0, "magnetic_order": "none"}, "notes_on_the_results": {"notes": ["VASP then ran HSE06 on five of the defect's structures and on the perfect cell, with the atoms held. Those are the states that were stable in r²SCAN or might become so, and the hybrid hasn't tested any other charge. The valence-band top is the perfect cell's highest level, moved by r²SCAN's step from its k-point to the true top, and the gap of 3.7 eV is HSE06's by our DFT code. These values leave out spin–orbit coupling, which widens the ground state's gap by 0.02 eV.", "Its levels in HSE06 aren't settled, since not every run finished soundly.", "Counting from the valence-band top, the study from r²SCAN's energies, in the same gap, has (+2/0) unsettled at 0.95 eV; (0/−1) at 1.80 eV; (−1/−2) at 1.85 eV. That study's energy at a charge of −1 isn't plain r²SCAN's, whose self-interaction tends to spread a carrier. The trapped hole's energy is taken from its orbital, as calculated in the same structure without that carrier.", "These further numbers aren't settled. By HSE06's own states, at +2, 0, −1 and −2, (+2/0) lies 0.95 eV above the valence-band top, the metastable (−1/−2) lies 1.57 eV above the valence-band top and (0/−2) lies 1.81 eV below the conduction-band bottom.", "Another form of this crystal is 2 meV per atom lower, so this one may be unstable to a distortion that this supercell can't hold."]}, "run_times": {"this_property": ["Our DFT code, r²SCAN single point (18 atoms, 36 k-points): 22 s on 4 vCPUs (Intel Xeon).", "Our DFT code, HSE06 single point with band energies (18 atoms, 36 k-points, bands at 3 k-points): 4.1 min on 16 vCPUs (Intel Xeon).", "Our DFT code, r²SCAN single point with band energies (18 atoms, 72 k-points, bands at 4 k-points): 38 s on 4 vCPUs (Intel Xeon).", "Our DFT code, r²SCAN DFPT Γ-point phonons, permittivity and Born charges with their ground state (18 atoms, 50 k-points, further k-points of its own for the field's response): 96 s on 16 vCPUs (Intel Xeon).", "pydefect, finite-size charge corrections, 26 runs: 2 to 6 s each on 4 vCPUs, summing to 74 s.", "Its runs, timed or not, include those on the perfect crystal, and the semilocal search for the defect's structures."]}}